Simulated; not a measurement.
{"reaction": "Mn(hfac)2 → Mn(hfac) + hfac", "what": "Loss of hfac from bis(hexafluoroacetylacetonato)manganese as a radical, in the gas", "ligands": {"hfac": "hexafluoroacetylacetonato"}, "about": "Each species is calculated as one uncharged molecule in vacuum, in its lowest form found, whatever its form in a real solid, liquid or vapour. Molecules are chosen to fill series, and some have never been made.", "series": ["Loss of hfac from M(hfac)2 as a radical, in the gas", "Loss of X from MnX2 as a radical, in the gas"], "method": {"program": "The DFT code, in Gaussian basis sets, with all electrons and scalar relativity (X2C).", "structures": "Shapes, conformers and spins were searched with the learned potential OrbMol-v2. The lowest few of each spin were then relaxed in PBE0-D3(BJ), which also gave the harmonic vibrations. That used x2c-TZVPPall on C and H, and the energies' basis on other atoms.", "energies": "Single points on those structures, each with a search for lower electronic states, in x2c-TZVPPall (quadruple zeta from K on) with added diffuse functions, and with no counterpoise correction. Open shells are unrestricted, and so is a singlet where that lowers it. Each species has the spin that is lowest in ωB97M-V, which is the main method. ωB97M(2) is a double hybrid. Its second-order term can fail badly for a partly filled d shell, above all in the first row.", "thermal_terms": "An ideal gas at 1 bar, of rigid rotors with PBE0-D3(BJ)'s unscaled harmonic vibrations. The entropy of modes under about 100 cm⁻¹ is damped by Grimme's formula. Only one conformer counts, so entropies and free energies of floppy molecules are rough. All the methods share these terms, and the spin–orbit shift.", "charges_and_bond_orders": "Intrinsic charges and spin populations come from the DFT code's own form of intrinsic atomic orbitals, and bond orders are Wiberg–Mayer indices in similar orbitals.", "spin_orbit_coupling": "Only degenerate radicals' first-order lowering is counted, from their PBE0 orbitals, or for a free atom from the DFT code's built-in PBE atom."}, "check_against_measurements": "This reaction counts as unchecked, as the check had too few cases like it. On 30 measured transition metals' bond enthalpies (nearly all to F, Cl or methyl, and none of them to Zr or Hf), ωB97M-V is off by a mean of 18 kJ/mol (4.8%), and passes the marks that were set beforehand.", "check_of_the_search": "Of 139 random reactions that were searched again, with 2.5 times the effort and other random starts, 0 of 263 species and 2 of 32 saddles came out over 4 kJ/mol lower. The largest fall in a barrier was 41 kJ/mol (13%). The reaction enthalpies moved by a mean of 0.1 kJ/mol (0.04%). That leaves out 1 whose repeat hadn't ended.", "products_less_reactants": {"enthalpy_at_298_K_kJ_per_mol": {"ωB97M-V": 475.6, "PBE0-D3(BJ)": 460.8, "r²SCAN-D4": 458.4, "ωB97M(2)": 465.5}, "agreement": "The 4 values agree on its sign. They span 17 kJ/mol, or 4% of ωB97M-V's.", "its_parts_kJ_per_mol": {"ωB97M-V electronic energy": 486.0, "spin–orbit shift": 0.0, "PBE0-D3(BJ) zero-point energy": -10.1, "heating to 298 K": -0.3}, "PBE0-D3(BJ)_entropy_at_298_K_J_per_mol_K": 216, "ωB97M-V_Gibbs_energy_at_1_bar_kJ_per_mol": {"298 K": 411, "500 K": 364, "700 K": 318}, "D3(BJ)_dispersion's_part_of_PBE0's_value_kJ_per_mol": 11.1}, "the_broken_bond_in_PBE0-D3(BJ)": {"ligand": "hfac", "binds": "by 2 of its 2 possible donor atoms", "distances_Å": {"Mn–O": [2.03, 2.03]}, "sum_of_those_bonds'_orders": 0.54, "ligand's_intrinsic_charge_e": -0.72, "ligand's_Bader_charge_e": -0.79, "electronic_energy_to_part_the_unrelaxed_fragments_kJ_per_mol": 503, "their_relaxation_afterwards_kJ_per_mol": {"the rest": -2, "the ligand": -31}}, "ceilings_on_the_rate": {"method": "A rough ceiling, as no path was searched: the equilibrium constant, times the rate at which the two products would rejoin if every collision of hard spheres 5 Å across did so, and at most kT/h. A barrier to rejoining, a change of spin or the need to line up makes the real rate lower, perhaps by powers of ten. It's the forward rate alone, in the high-pressure limit, so a small molecule at a reactor's pressure can be far slower, and a surface far faster. The rates aren't checked against measurements, and an error of 10 kJ/mol changes one 8-fold at 300 °C. The methods share their entropies, whose error can be tenfold too, and isn't in the spread.", "200 °C": {"log10_of_the_rate_per_s": {"ωB97M-V": -31.4, "PBE0-D3(BJ)": -29.7, "r²SCAN-D4": -29.5, "ωB97M(2)": -30.3}, "spread_across_methods_in_powers_of_ten": 1.9, "in_ωB97M-V": {"set_by": "the products' parting", "ΔH_kJ_per_mol": 474, "log10_of_the_prefactor_of_exp(−ΔH/RT)_per_s": 21.0}}, "300 °C": {"log10_of_the_rate_per_s": {"ωB97M-V": -22.2, "PBE0-D3(BJ)": -20.8, "r²SCAN-D4": -20.6, "ωB97M(2)": -21.2}, "spread_across_methods_in_powers_of_ten": 1.6, "in_ωB97M-V": {"set_by": "the products' parting", "ΔH_kJ_per_mol": 473, "log10_of_the_prefactor_of_exp(−ΔH/RT)_per_s": 20.9}}, "400 °C": {"log10_of_the_rate_per_s": {"ωB97M-V": -15.7, "PBE0-D3(BJ)": -14.5, "r²SCAN-D4": -14.3, "ωB97M(2)": -14.9}, "spread_across_methods_in_powers_of_ten": 1.3, "in_ωB97M-V": {"set_by": "the products' parting", "ΔH_kJ_per_mol": 472, "log10_of_the_prefactor_of_exp(−ΔH/RT)_per_s": 20.9}}}, "species": [{"species": "Mn(hfac)2", "name": "bis(hexafluoroacetylacetonato)manganese", "formula": "C10H2F12MnO4", "spin": "sextet", "⟨S²⟩_in_ωB97M-V": 8.754, "spins_tried": ["doublet", "quartet", "sextet"], "electronic_energies_of_other_low_spins_over_this_one_kJ_per_mol": {"quartet": {"ωB97M-V": 100.3, "PBE0-D3(BJ)": 77.1, "r²SCAN-D4": 18.2, "ωB97M(2)": 66.7}}, "starts_relaxed": {"by the learned potential": 46, "by DFT, until clearly higher": 11}, "in_PBE0-D3(BJ)": {"bonds_to_the_centre": [{"ligand": "hfac", "count": 2, "binds": "by 2 of its 2 possible donor atoms", "distances_Å": {"Mn–O": [2.03, 2.03]}, "sum_of_those_bonds'_orders": 0.54, "ligand's_intrinsic_charge_e": -0.72}], "angles_degrees": {"O–Mn–O": [88, 121]}, "centre's_charge_e": {"intrinsic": 1.44, "Bader": 1.56}, "centre's_intrinsic_spin_population": 4.76, "dipole_moment_D": 0.01, "highest_filled_level_eV": -7.75, "orbital_gap_eV": 4.3, "zero_point_energy_kJ_per_mol": 352.9, "entropy_at_298_K_J_per_mol_K": 739, "strongest_harmonic_infrared_bands_[cm⁻¹,km/mol]": [[1202, 861], [1242, 1038], [1281, 934], [1530, 732], [1696, 1015]], "atoms_Å": "Mn 0.000 0.000 0.000; F 2.167 -3.122 -2.759; C 0.874 -3.373 -2.564; F 0.720 -4.692 -2.462; F 0.202 -2.960 -3.637; C 0.379 -2.619 -1.317; O 0.513 -1.376 -1.402; C -0.145 -3.354 -0.257; C -0.612 -2.746 0.906; C -1.177 -3.635 2.027; F -1.143 -4.932 1.721; F -0.472 -3.457 3.143; F -2.442 -3.302 2.275; O -0.637 -1.524 1.179; H -0.192 -4.427 -0.339; F -2.387 3.484 -2.045; C -2.146 3.680 -0.750; F -1.879 4.973 -0.571; F -3.253 3.390 -0.069; C -0.996 2.767 -0.289; O -1.229 1.548 -0.460; C 0.145 3.354 0.253; C 1.227 2.597 0.695; C 2.448 3.329 1.281; F 2.302 4.653 1.280; F 2.648 2.937 2.538; F 3.535 3.033 0.572; O 1.353 1.350 0.683; H 0.192 4.427 0.333"}}, {"species": "Mn(hfac)", "name": "(hexafluoroacetylacetonato)manganese", "formula": "C5HF6MnO2", "spin": "septet", "⟨S²⟩_in_ωB97M-V": 12.002, "spins_tried": ["singlet", "triplet", "quintet", "septet"], "electronic_energies_of_other_low_spins_over_this_one_kJ_per_mol": {"broken-symmetry quintet (a mixture of spins, with ⟨S²⟩ = 6.80 in ωB97M-V)": {"ωB97M-V": 44.9, "PBE0-D3(BJ)": 43.0, "r²SCAN-D4": 32.5, "ωB97M(2)": 62.8}}, "starts_relaxed": {"by the learned potential": 48, "by DFT, until clearly higher": 8}, "in_PBE0-D3(BJ)": {"bonds_to_the_centre": [{"ligand": "hfac", "count": 1, "binds": "by 2 of its 2 possible donor atoms", "distances_Å": {"Mn–O": [2.069, 2.069]}, "sum_of_those_bonds'_orders": 0.45, "ligand's_intrinsic_charge_e": -0.81}], "angles_degrees": {"O–Mn–O": [85]}, "centre's_charge_e": {"intrinsic": 0.81, "Bader": 0.81}, "centre's_intrinsic_spin_population": 5.79, "dipole_moment_D": 0.38, "highest_filled_level_eV": -5.46, "orbital_gap_eV": 2.36, "zero_point_energy_kJ_per_mol": 175.7, "entropy_at_298_K_J_per_mol_K": 495, "strongest_harmonic_infrared_bands_[cm⁻¹,km/mol]": [[1201, 473], [1240, 510], [1279, 472], [1516, 243], [1701, 456]], "atoms_Å": "Mn 0.000 0.000 0.000; F -3.572 3.113 0.015; C -3.911 1.917 -0.464; F -5.155 1.651 -0.065; F -3.910 1.984 -1.794; C -2.898 0.858 0.007; O -1.722 1.090 -0.358; C -3.358 -0.215 0.764; C -2.490 -1.204 1.218; C -3.064 -2.365 2.049; F -2.482 -2.396 3.247; F -4.380 -2.263 2.234; F -2.822 -3.523 1.438; O -1.253 -1.281 1.034; H -4.406 -0.283 1.002"}}, {"species": "hfac", "name": "the neutral radical of the hexafluoroacetylacetonato ligand", "formula": "C5HF6O2", "smiles": "[O]C(=CC(=O)C(F)(F)F)C(F)(F)F", "spin": "doublet", "⟨S²⟩_in_ωB97M-V": 0.775}], "run_times": ["search over shapes, conformers and spins, with the learned potential OrbMol-v2, 3 runs (14 to 29 atoms): 62 to 212 s each on 4 vCPUs (AMD EPYC, Intel Xeon).", "PBE0-D3(BJ) relaxations and vibrations, in the DFT code (29 atoms): 16,058 s on 16 vCPUs (AMD EPYC).", "single points in four functionals, with PBE0's charges and bond orders, in the DFT code, 2 runs (29 atoms): 562 to 1,438 s each on 16 vCPUs (AMD EPYC).", "PBE0-D3(BJ) relaxations and vibrations, in the DFT code, 2 runs (14 to 15 atoms): 222 to 4,632 s each on 8 vCPUs (AMD EPYC).", "single points in four functionals, with PBE0's charges and bond orders, in the DFT code, 3 runs (14 to 15 atoms): 73 to 663 s each on 8 vCPUs (AMD EPYC).", "PBE0-D3(BJ) single points of the two unrelaxed fragments, in the DFT code (15 atoms): 42 s on 16 vCPUs (AMD EPYC)."]}